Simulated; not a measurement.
{"formula": "Ca2SnGeSe4", "space_group": "P2/m", "property": "Mössbauer parameters", "of": {"nucleus": "119Sn"}, "method": {"name": "r²SCAN+rVV10", "program": "dft", "known_error": "In our tests its isomer shifts missed 27 measured ones by 0.12 mm/s on average, and its splittings were typically a quarter off, and too large for tin(II)."}, "notes": ["The parameters are for atoms at rest. Velocities are for the γ ray of 23.87 keV. The splitting has the sign of eQVzz, for the excited level's tabulated quadrupole moment Q of −132 mb (Stone, IAEA, INDC(NDS)-0833, 2021).", "The isomer shift is against CaSnO₃ or SnO₂, from the density at the nucleus by a straight line that is fitted to the measured shifts of 27 sites. How well it ranks similar crystals hasn't been tested.", "Spin–orbit coupling is left out, which can move the gradients at and beside Sn. In our tests it moved some heavy elements' by next to nothing, and Bi's in Bi₂Se₃ by over half.", "The remaining notes are on the crystal's structure and ground state.", "The gap in r²SCAN+rVV10 is typically 20 to 30% too narrow, by our tests."], "structure": {"cell": {"a": 7.2, "b": 4.152, "c": 7.248, "beta": 109.29}, "sites": [["Ca", "1a", 0, 0, 0], ["Ca", "1e", 0.5, 0.5, 0], ["Sn", "1f", 0, 0.5, 0.5], ["Ge", "1g", 0.5, 0, 0.5], ["Se", "2m", 0.2585, 0, 0.7521], ["Se", "2n", 0.2592, 0.5, 0.2543]], "relaxed_in": "r²SCAN+rVV10", "starting_structure": "a calculated one from the Alexandria database"}, "values": {"sites": {"Sn": {"isomer_shift_mm_per_s": 4.03, "quadrupole_splitting_mm_per_s": -0.06, "Vzz_1e21_V_per_m2": 0.67, "asymmetry": 0.02, "Vzz_axis": "at 52° to its shortest bond (to Se)"}}}, "ground_state": {"method": "r²SCAN+rVV10", "program": "dft", "energy_above_hull_meV_per_atom": 103, "magnetic_order": "none"}, "notes_on_the_results": {"notes": ["By Löwdin's projections, Sn's valence shell holds 1.93 s and 1.64 p electrons, of which the p orbital along the axis of Vzz holds 0.55 electrons, and the two across it 0.55 each on average. These counts move charge from anions to cations, so they compare only between sites with like neighbours, and to about 0.03 electron. In our tests an imbalance of under 0.2 electron followed the gradient poorly. In a few test crystals an s electron was worth about +3.6 mm/s of shift, and a p electron −0.4."]}, "run_times": {"this_property": ["r²SCAN+rVV10 single point with electric field gradients (8 atoms, 200 k-points): 26 s on 4 vCPUs (AMD EPYC).", "r²SCAN+rVV10 single point (8 atoms, 200 k-points): 21 s on 4 vCPUs (AMD EPYC).", "Together these used 3.1 vCPU-minutes."]}}